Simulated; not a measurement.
{"formula": "La4As3S", "space_group": "Cmmm", "property": "orbital make-up of the electronic states", "method": {"name": "r²SCAN+rVV10, with Löwdin's projections of the states", "program": "our DFT code", "known_error": "In our tests on 61 crystals, our DFT code and VASP agreed within 0.05 eV on a centre and 1 point on a share nine times in ten, but another choice of orbitals often changes a share by 10 to 60% of itself, and typically moves a centre by 0.1 eV, or by 0.3 for an early metal's d and 0.7 for a metal's p."}, "notes": ["Our DFT code projects the states on free atoms' orbitals, made orthogonal by Löwdin's method, and our own script averages over energy, so counts and shares are approximate.", "A shell's centre is the mean energy of the middle 80% of its filled states, over all its element's atoms, and its marks are the means around their 10% and 90% points. Its count includes its share of the bonds, so a formally empty shell has one too.", "Energies are from the Fermi level, and states are counted down to −12 eV, or −17 for La 5d, As 4s, As 4p and S 3p. A shell may have gaps between its marks, so its centre is a mean and needn't be a level. Weight in a distant band can pull a mark far out, and the centre too.", "Densities of states are of both spins, and are converged to about 5%, except beside narrow peaks and in dips. Those at the Fermi level are averaged over about 0.1 eV, so beside a steep edge they take in its tail.", "The rest of the states lies in shells that aren't named, such as most elements' outer s, or in no orbital, as between the atoms. Most metals' empty p shells aren't projected on, so their neighbours' counts and shares take in part of that weight.", "The d shell of La is wide enough to take in part of the neighbours' states, so its weight in the filled states and at the Fermi level can be too high.", "The f shell of La is empty in the free atom, so its count is mixed in from other states, and its weight in the filled states and at the Fermi level depends much on the projection."], "values": {"filled_shells": {"La 5d": {"electrons_per_atom": 1.9, "centre_eV": null, "lower_mark_eV": null, "upper_mark_eV": -1.0}, "La 4f": {"electrons_per_atom": 0.2, "centre_eV": -2.17, "lower_mark_eV": -5.1, "upper_mark_eV": -0.7}, "As 4s": {"electrons_per_atom": 1.5, "centre_eV": -10.33, "lower_mark_eV": -10.6, "upper_mark_eV": -10.0}, "As 4p": {"electrons_per_atom": 3.8, "centre_eV": -2.37, "lower_mark_eV": -3.2, "upper_mark_eV": -1.7}, "S 3p": {"electrons_per_atom": 4.6, "centre_eV": -4.25, "lower_mark_eV": -4.6, "upper_mark_eV": -3.2}}, "states_at_the_fermi_level_per_eV_per_atom": 0.25, "mean_states_per_eV_per_atom_in_ranges_from_the_fermi_level": {"−1.5 to 0 eV": 0.13, "−0.3 to 0 eV": 0.22, "0 to 0.3 eV": 0.34, "0 to 1.5 eV": 0.61}, "shares_at_the_fermi_level_percent": {"La 5d": 74, "La 4f": 11, "As 4p": 9, "S 3p": 2, "the rest": 3}, "states_at_the_fermi_level_per_eV_per_atom_of_its_element": {"La 5d": 0.38, "La 4f": 0.055, "As 4s": 0.001, "As 4p": 0.064, "S 3p": 0.035}}, "structure": {"cell": {"a": 8.624, "b": 12.204, "c": 4.316}, "sites": [["La", "4g", 0.2504, 0, 0], ["La", "4j", 0, 0.2498, 0.5], ["As", "2c", 0.5, 0, 0.5], ["As", "4e", 0.25, 0.25, 0], ["S", "2d", 0, 0, 0.5]], "relaxed_in": "r²SCAN+rVV10", "starting_structure": "a calculated one from the Alexandria database"}, "ground_state": {"method": "r²SCAN+rVV10", "program": "our DFT code", "energy_above_hull_meV_per_atom": 3, "magnetic_order": "none"}, "notes_on_the_results": {"notes": ["Part of La 5d lies far down, among the s bands, which pull its lower mark down to −8.6 eV, and can pull its centre too, which comes out at −3.02 eV, so neither is given as a value.", "Within 1.5 eV of the Fermi level the density of states, per eV and atom and averaged over about 0.1 eV, is highest (1.17) at the upper end of that range. Within 1.5 eV of the Fermi level it is lowest (0.013) at −0.95 eV."]}, "run_times": {"this_property": ["Our DFT code, r²SCAN+rVV10 single point with density of states (8 atoms, 200 k-points, 1,500-point k-mesh for the density of states): 26 s on 16 vCPUs (AMD EPYC)."]}}